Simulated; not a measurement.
{"formula": "Ag6AuIn2", "space_group": "C2/m", "property": "orbital make-up of the electronic states", "method": {"name": "r²SCAN, with Löwdin's projections of the states", "program": "our DFT code", "known_error": "In our tests on 61 crystals, our DFT code and VASP agreed within 0.05 eV on a centre and 1 point on a share nine times in ten, but another choice of orbitals often changes a share by 10 to 60% of itself, and typically moves a centre by 0.1 eV, or by 0.3 for an early metal's d and 0.7 for a metal's p."}, "notes": ["Our DFT code projects the states on free atoms' orbitals, made orthogonal by Löwdin's method, and our own script averages over energy, so counts and shares are approximate.", "A shell's centre is the mean energy of the middle 80% of its filled states, over all its element's atoms, and its marks are the means around their 10% and 90% points. Its count includes its share of the bonds, so a formally empty shell has one too.", "Energies are from the Fermi level, and states are counted down to −12 eV, or −17 for In 5s and In 5p. A shell may have gaps between its marks, so its centre is a mean and needn't be a level. Weight in a distant band can pull a mark far out, and the centre too.", "Densities of states are of both spins, and are converged to about 5%, except beside narrow peaks and in dips. Those at the Fermi level are averaged over about 0.1 eV, so beside a steep edge they take in its tail.", "The rest of the states lies in shells that aren't named, such as most elements' outer s, or in no orbital, as between the atoms. Most metals' empty p shells aren't projected on, so their neighbours' counts and shares take in part of that weight.", "These states are calculated without spin–orbit coupling, which would split Au 5d and In 5p."], "structure": {"cell": {"a": 9.51, "b": 4.166, "c": 8.878, "beta": 111}, "sites": [["Ag", "4i", 0.0073, 0, 0.6659], ["Ag", "4i", 0.3297, 0, 0.112], ["Ag", "4i", 0.3352, 0, 0.4492], ["Au", "2a", 0, 0, 0], ["In", "4i", 0.3385, 0, 0.778]], "relaxed_in": "r²SCAN", "starting_structure": "a calculated one from the Alexandria database"}, "values": {"filled_shells": {"Ag 4d": {"electrons_per_atom": 9.8, "centre_eV": -5.02, "lower_mark_eV": -6.2, "upper_mark_eV": -3.8}, "Au 5d": {"electrons_per_atom": 9.7, "centre_eV": -4.79, "lower_mark_eV": -6.2, "upper_mark_eV": -3.4}, "In 5s": {"electrons_per_atom": 1.4, "centre_eV": -5.95, "lower_mark_eV": -8.5, "upper_mark_eV": -1.1}, "In 5p": {"electrons_per_atom": 2.6, "centre_eV": -3.45, "lower_mark_eV": -6.6, "upper_mark_eV": -0.5}}, "states_at_the_fermi_level_per_eV_per_atom": 0.27, "mean_states_per_eV_per_atom_in_ranges_from_the_fermi_level": {"−1.5 to 0 eV": 0.29, "−0.3 to 0 eV": 0.29, "0 to 0.3 eV": 0.25, "0 to 1.5 eV": 0.26}, "shares_at_the_fermi_level_percent": {"In 5p": 41, "Ag 4d": 11, "In 5s": 9, "Au 5d": 3, "the rest": 37}, "states_at_the_fermi_level_per_eV_per_atom_of_its_element": {"Ag 4d": 0.043, "Au 5d": 0.068, "In 5s": 0.11, "In 5p": 0.49}}, "ground_state": {"method": "r²SCAN", "program": "our DFT code", "energy_above_hull_meV_per_atom": 26, "magnetic_order": "none"}, "notes_on_the_results": {"notes": ["Within 1.5 eV of the Fermi level the density of states, per eV and atom and averaged over about 0.1 eV, is highest (0.31) at −1.25 eV. Within 1.5 eV of the Fermi level it is lowest (0.25) at +0.20 eV."]}, "run_times": {"this_property": ["Our DFT code, r²SCAN single point with density of states (9 atoms, 10×10×10 k-mesh, 18×18×18 k-mesh for the density of states): 1.8 min on 16 vCPUs (AMD EPYC)."]}}